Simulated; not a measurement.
{"material": "A free film of tetragonal (P4₂/nmc) ZrO2 with (001) faces, 6 layers of cations thick, in a 1×2 cell, at its crystal's own lattice, bare", "series": ["A free film of tetragonal (P4₂/nmc) ZrO2 with (001) faces, 6 layers of cations thick, at its crystal's own lattice, bare. What changes is the cell, in which a larger one allows more reconstructions.", "A free film of a compound in the phase tetragonal (P4₂/nmc) with (001) faces, 6 layers of cations thick, in a 1×2 cell, at its crystal's own lattice, bare. What changes is the compound."], "method": "Plane-wave PAW DFT in VASP 6.6.1, with static nuclei and a 600 eV cutoff, on a neutral periodic film of Zr24O48 with 14 Å of vacuum and a dipole correction. It was cut from the crystal's r²SCAN+rVV10 structure (indexed on a cell of 3.595, 3.595 and 5.204 Å at 90.0°, 90.0° and 90.0°), with a face of 5.084 × 10.167 Å at 90.0°. Energies are on a 2×1 k-mesh that is shifted off Γ. Levels are on a 2×1 one with Γ, which can miss a band's edge, and so are HSE06's energies, as differences from r²SCAN+rVV10's. One-shot HSE06 is HSE06's energy and levels on r²SCAN+rVV10's orbitals, without self-consistency. There is no vibrational energy, substrate or electrode. The learned potential PET-MAD, with an electrostatic term of ours, relaxed 489 arrangements of a face on 2 cuts of the crystal, with the inside held, and then 44 whole films. It also relaxed 1 start made from the forms that like films take at another thickness or strain, in a smaller cell or in a like compound. With steps from PET-MAD, r²SCAN+rVV10 relaxed 1 structure. No larger cell was searched, and no other phase unless this film or a like one fell into it. Every atom was free, with no symmetry. The other functionals' values are single points on that structure and on its crystal's. By our own marks, a film keeps its phase if at most a twentieth of its middle layers' bonds break, as few are new, and as vectors they lie within 0.3 Å of the crystal's on average, and keep 40% of the differences between their lengths. A bond that moves by over 1.2 Å counts as broken.", "known_errors": ["r²SCAN+rVV10's bare surface energies, as means over Wulff shapes, against 17 measured on oxides, nearly all by calorimetry on powders: 28% off on average (our mark is 25%), and 7 are too large in size; the changes between them are 79% off (mark 50%), and 37 of 49 go the right way. This missed our marks. The measurements disagree too: monoclinic ZrO2 has 3.45 J/m² by its heat of solution (Radha et al., 2009), and 1.93 by that of adsorbing water (Drazin and Castro, 2015).", "r²SCAN+rVV10's shifts of the outer atoms, against 18 from diffraction on TiO2, Al2O3, MgO and ZnO: 64% off on average (our mark is 40%), and 12 are too large in size; 16 of 18 have the right sign. This missed our marks.", "The crystals' ionisation energies in HSE06, one-shot or self-consistent, against 9 from photoemission on oxides and GaN: 7% off on average (our mark is 10%), and 3 are too large in size; the changes between them are 71% off (mark 50%), and 24 of 27 go the right way. This missed our marks.", "A search with twice the effort, from another seed, found a lower form, by over 0.02 J/m², in 0 of 40 bare films that keep their phase. The largest gain was 0.00 J/m², or 0% of their mean surface energy.", "The records give the forms so found, but a film with no such start may have missed as much.", "In PBEsol, Quantum ESPRESSO's energies for each area differ from VASP's by 1.1% on average, in 82 of our bare films.", "On average over the 319 of our bare ZrO2 films that had both, one-shot HSE06 differs from self-consistent HSE06 by 0.2% in the energy for each area, +0.05 eV (+0.6%) in the ionisation energy and +0.12 eV (+2.4%) in the gap."], "doubts": ["Some of these results are doubtful; see the notes after them."], "thickness_at_the_crystal's_density_nm": 1.56, "r²SCAN+rVV10_phase": "Of the 96 bonds that its middle has as cut, it has broken 0, and it has made 0 new. As vectors they lie 0.05 Å from the crystal's, and have 118% of the differences between their lengths. The coordination there is 6.2. So it keeps its phase.", "energies": {"about": "The film's energy over that of its crystal, for the area of its two faces, so it's their mean.", "surface_energy_J_per_m2": {"r²SCAN+rVV10": 1.648, "r²SCAN": 1.383, "PBEsol": 1.354, "LDA": 1.666, "one-shot HSE06": 1.269, "HSE06": 1.273, "spread_as_percent_of_the_main_value": 24}, "the_compound's_usual_phase": "monoclinic (P2₁/c)", "the_film's_energy_over_that_phase's_crystal_meV_per_cation": {"r²SCAN+rVV10": 503.9, "r²SCAN": 451.6, "PBEsol": 442.7, "LDA": 502.8, "one-shot HSE06": 437.7, "HSE06": 437.5}, "its_own_crystal's_part_of_that_meV_per_cation": {"r²SCAN+rVV10": 60.9, "r²SCAN": 79.8, "PBEsol": 78.7, "LDA": 54.7, "one-shot HSE06": 96.6, "HSE06": 95.3}}, "r²SCAN+rVV10_stress": {"about": "The film's stress beyond its crystal's, as the mean of its two faces. It's positive where a face would shrink, and x is along the cell's first axis.", "surface_stress_N_per_m": {"xx": 1.96, "yy": 1.97, "xy": -5.86}}, "levels_eV": {"the_top's_vacuum_over_the_bottom's": {"r²SCAN+rVV10": 0.0, "r²SCAN": 0.0, "PBEsol": 0.0, "LDA": 0.0, "HSE06": 0.0}, "about_the_edges": "Against the vacuum beside each face. The film's own edges are its last filled and first empty levels, wherever in the film they lie. The crystal's edges are those of the bulk, placed by the mean potential at the middle layers' cations, so they leave out surface states and confinement.", "the_film's_own_edges": {"r²SCAN+rVV10": {"top": {"ionisation_energy": 7.6, "electron_affinity": 3.69}, "bottom": {"ionisation_energy": 7.6, "electron_affinity": 3.69}, "gap": 3.92}, "one-shot HSE06": {"top": {"ionisation_energy": 8.37, "electron_affinity": 3.24}, "bottom": {"ionisation_energy": 8.37, "electron_affinity": 3.24}, "gap": 5.13}, "HSE06": {"top": {"ionisation_energy": 8.33, "electron_affinity": 3.32}, "bottom": {"ionisation_energy": 8.33, "electron_affinity": 3.32}, "gap": 5.01}}, "the_crystal's_edges": {"r²SCAN+rVV10": {"top": {"ionisation_energy": 8.11, "electron_affinity": 3.53}, "bottom": {"ionisation_energy": 8.11, "electron_affinity": 3.53}, "gap": 4.58}, "one-shot HSE06": {"top": {"ionisation_energy": 8.84, "electron_affinity": 3.04}, "bottom": {"ionisation_energy": 8.84, "electron_affinity": 3.04}, "gap": 5.81}, "HSE06": {"top": {"ionisation_energy": 8.85, "electron_affinity": 3.14}, "bottom": {"ionisation_energy": 8.85, "electron_affinity": 3.14}, "gap": 5.71}}}, "r²SCAN+rVV10_structure": {"about": "Coordinations are Hoppe's effective ones, with their weighted bond lengths. An anion's charge is Bader's, with its hydrogens'. A face's anions are those down to 1.2 Å under its outer layer of cations.", "space_group_within_0.05_A": "Pmmn", "its_cut_leaves_two_like_faces": true, "the_crystal": {"coordination": 6.7, "bond_A": 2.156, "bader_charge_e": 2.68, "anions": ["16 O on 4 cations at 2.23 Å, -1.34 e"]}, "layers_of_cations_from_the_top": {"coordination": [4.6, 5.8, 6.2, 6.2, 5.8, 4.6], "bond_A": [2.054, 2.117, 2.137, 2.137, 2.117, 2.054], "bader_charge_e": [2.6, 2.67, 2.68, 2.68, 2.67, 2.6]}, "spacings_between_them_A": [2.647, 2.628, 2.619, 2.628, 2.647], "their_changes_from_the_crystal's_percent": [1.7, 1.0, 0.7, 1.0, 1.7], "each_face's_anions_and_any_foreign_ones_inside": {"top": ["4 O on 2 cations at 2.03 Å, -1.27 e", "4 O on 4 cations at 2.25 Å, -1.34 e"], "bottom": ["4 O on 2 cations at 2.03 Å, -1.27 e", "4 O on 4 cations at 2.25 Å, -1.34 e"]}, "cell_A": [[5.084, 0.0, 0.0], [0.0, 10.167, 0.0], [0.0, 0.0, 29.0]], "fractional_positions": {"O": "0.2505 0.3750 0.7595; 0.7505 0.6250 0.7595; 0.7505 0.1250 0.7595; 0.2504 0.8750 0.7595; 0.7505 0.3749 0.6948; 0.2505 0.6249 0.6948; 0.7505 0.8749 0.6948; 0.2505 0.1249 0.6948; 0.2503 0.3749 0.6693; 0.7503 0.1249 0.6693; 0.2503 0.8749 0.6693; 0.7503 0.6249 0.6693; 0.2499 0.1252 0.6014; 0.7499 0.3752 0.6014; 0.2499 0.6252 0.6014; 0.7499 0.8752 0.6014; 0.2500 0.3753 0.5798; 0.7499 0.6253 0.5798; 0.7499 0.1253 0.5798; 0.2499 0.8753 0.5798; 0.7499 0.3756 0.5103; 0.2499 0.6256 0.5103; 0.7499 0.8756 0.5103; 0.2499 0.1256 0.5103; 0.7499 0.1256 0.4897; 0.2499 0.3756 0.4897; 0.2499 0.8756 0.4897; 0.7499 0.6256 0.4897; 0.7498 0.3754 0.4202; 0.7498 0.8754 0.4202; 0.2498 0.1254 0.4202; 0.2498 0.6254 0.4202; 0.2497 0.8754 0.3986; 0.7497 0.1254 0.3986; 0.7497 0.6254 0.3986; 0.2497 0.3754 0.3986; 0.7497 0.8754 0.3307; 0.2498 0.6254 0.3307; 0.2498 0.1254 0.3307; 0.7497 0.3754 0.3307; 0.7496 0.1255 0.3052; 0.2496 0.8755 0.3052; 0.7496 0.6255 0.3052; 0.2496 0.3755 0.3052; 0.7494 0.8756 0.2405; 0.2494 0.6256 0.2405; 0.2494 0.1256 0.2405; 0.7494 0.3756 0.2405", "Zr": "0.5004 0.2499 0.7271; 0.0004 0.4999 0.7271; 0.5004 0.7499 0.7271; 0.0004 0.9999 0.7271; 0.9998 0.2502 0.6358; 0.9998 0.7502 0.6358; 0.4998 0.0002 0.6358; 0.4998 0.5002 0.6358; 0.0003 0.5005 0.5452; 0.5003 0.7505 0.5452; 0.0003 0.0005 0.5452; 0.5003 0.2505 0.5452; 0.5002 0.0005 0.4549; 0.5002 0.5005 0.4549; 0.0002 0.7505 0.4549; 0.0002 0.2505 0.4549; 0.4998 0.2504 0.3642; 0.4998 0.7504 0.3642; 0.9998 0.0004 0.3642; 0.9998 0.5004 0.3642; 0.4994 0.0006 0.2729; 0.4994 0.5006 0.2729; 0.9994 0.2506 0.2729; 0.9994 0.7506 0.2729"}}, "notes_on_the_results": {"doubts": ["It isn't the lowest form, as in the face's smallest cell a film that we count as having left this phase lies 0.03 J/m² lower in r²SCAN+rVV10."]}, "run_times": ["a crystal's r²SCAN+rVV10 relaxation in VASP, with steps from PET-MAD, 2 runs (12 atoms): 274 to 305 s each on 16 vCPUs (AMD EPYC).", "a search of the faces with the learned potential PET-MAD, 5 runs (36 to 72 atoms): 118 to 488 s each on 16 vCPUs (AMD EPYC, Intel Xeon).", "a film's r²SCAN+rVV10 relaxation in VASP, with steps from PET-MAD, 3 runs (36 to 72 atoms): 565 to 906 s each on 16 vCPUs (AMD EPYC, Intel Xeon).", "relaxations with the learned potential PET-MAD, 4 runs (36 to 72 atoms): 35 to 85 s each on 8 vCPUs (AMD EPYC, Intel Xeon).", "a film's single points in VASP, in r²SCAN+rVV10, r²SCAN, PBEsol and the LDA, with Bader's charges by critic2 (72 atoms): 1,343 s on 16 vCPUs (Intel Xeon).", "a film's one-shot HSE06 single point in VASP, after one in r²SCAN+rVV10 (72 atoms): 834 s on 16 vCPUs (AMD EPYC).", "a film's HSE06 single point in VASP, after one in r²SCAN+rVV10 (72 atoms): 4,973 s on 32 vCPUs (AMD EPYC).", "a crystal's single points in VASP, in r²SCAN+rVV10, r²SCAN, PBEsol and the LDA, with Bader's charges by critic2 (24 atoms): 346 s on 8 vCPUs (AMD EPYC).", "a crystal's one-shot HSE06 single point in VASP, after one in r²SCAN+rVV10 (24 atoms): 98 s on 16 vCPUs (Intel Xeon).", "a crystal's HSE06 single point in VASP, after one in r²SCAN+rVV10, 3 runs (12 to 24 atoms): 952 to 1,394 s each on 32 vCPUs (AMD EPYC).", "a crystal's single points in VASP, in r²SCAN+rVV10, r²SCAN, PBEsol and the LDA, with Bader's charges by critic2, 2 runs (12 atoms): 155 to 179 s each on 16 vCPUs (AMD EPYC).", "a crystal's one-shot HSE06 single point in VASP, after one in r²SCAN+rVV10, 2 runs (12 atoms): 183 to 197 s each on 8 vCPUs (AMD EPYC)."]}